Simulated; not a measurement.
{"step": "AlHI2* → AlHI* + I*", "face": "D0₂₃-ZrAl₃(110)", "about": "Part of a network of reactions for the thermal atomic layer deposition of ZrAl3 on itself. The slab was cut from the crystal at rev-vdW-DF2's lattice (a = 4.007, c = 17.296 Å), and is 8.6 Å thick, with its lowest 57% of atoms held and Al outermost. In rev-vdW-DF2 it had the lowest surface energy of 26 endings of 5 low-index faces that aren't polar, each in its smallest cell, at chemical potentials midway between those of the film's equilibria with its two neighbouring solids. In rev-vdW-DF2's tests of this slab with Cl, CO and an adatom, a finer k-mesh than the energies' moved an energy of adsorption by up to 0.03 eV (1.9%), a wider cell (where the site was the same) by 0.01 eV (0.7%), and more held layers by 0.05 eV (3.6%), where the percentages are of those energies' mean size. The film is taken to be this form of the crystal, though it may grow in another, or be amorphous.", "method": "Plane-wave PAW DFT in our DFT code. rev-vdW-DF2 made the structures and vibrations, from starts that learned potentials proposed, and r²SCAN+rVV10, optB88-vdW and RPBE are single points on those structures. optB88-vdW is close kin to rev-vdW-DF2, so their agreement shows little, and RPBE has no dispersion, so it binds large fragments too weakly. A star marks what is adsorbed. Each fragment is alone in its cell on a clean face, where a film that grows is crowded and rough. Energies are electronic, with no zero-point energy unless they say so. The slab is Al66Zr18, with its lowest 48 atoms held, in a cell of 1.47 nm² by 25 Å, with a dipole correction. Its k-mesh is 2×2 shifted for structures and 3×3 shifted for energies, which are extrapolated from a Gaussian smearing of 0.2 eV. Each energy had a search for lower electronic states. rev-vdW-DF2's also tested for a magnet, and the other methods have spin only where it found one. Wavenumbers are with the slab held still, so by the reduced mass the stretch of a bond to one of its atoms is too low, by up to about half where that atom is much the lighter. Reactants and products are each at their lowest found, and apart, from runs that aren't among those timed here. Free molecules and solids were relaxed in rev-vdW-DF2 too, in cells and meshes of their own, and each method has one cutoff for them and the slab. Atoms count as bonded within 1.22 times the sum of their covalent radii plus 0.1 Å, and hollows of different stacking aren't told apart.", "search": "The learned potential PET-MAD began 18 scans and 40 guesses with the bonds half made, and refined the lowest, which it also tried at 24 other places. Another learned potential climbed from 32 copies of the lowest tops. DFT tried 3 of the lowest paths, and a lower one may exist. Moves between sites and conformers are taken to be faster than the step. One calculator jumped between all these structures, which is the likely cause of any warning on its trajectory's energy.", "known_errors": ["Against 15 barriers of small molecules on Ru, Rh, Ir and NiAl, derived from measurements (three are those of functionals that match molecular beams, one of them RPBE), the mean absolute error was 0.41 eV (46% of the mean size) in rev-vdW-DF2, 0.50 (55%) in r²SCAN+rVV10, 0.35 (39%) in optB88-vdW and 0.16 (18%) in RPBE. On average rev-vdW-DF2 put the 7 from the gas 0.56 eV (77%) too low, the 5 splittings on the surface 0.29 eV (31%) too low and the 3 recombinations 0.28 eV (22%) too high. In rev-vdW-DF2, 29 differences between them of over 0.2 eV (0.87 on average) were 58% off, and 86% had the right sign. So rev-vdW-DF2 missed our pass mark (0.2 eV and 25%, with differences under 50% off and 85% right in sign). RPBE met it. Trends between faces are barely tested. No measured case had a halogen, a precursor or a large ligand, or was on Mo or a silicide.", "In all 26 whole reactions that were checked against tabulated enthalpies (of metal halides, carbonyls and RuO₄), all four methods put the way from the gaseous precursor to the film too far uphill, by a mean 1.6 to 1.9 eV a molecule (47% to 57% of the mean size). Their spread doesn't show this error, and how it's shared among the steps is unknown.", "A random 162 steps were searched again on PET-MAD alone, about three times as hard and from another seed. In rev-vdW-DF2 its top was over 0.1 eV lower (about 14% of a typical barrier) in 24, and that much higher in 11. Only 10 of the lower ones were converged saddles that lead to the products, and those were at most 0.5 eV lower.", "As a test of the program alone, VASP made r²SCAN+rVV10 single points on the same structures for 1099 steps of smaller fragments without spin. Its barriers differed from our DFT code's by a mean 0.004 eV (0.6% of their mean size), and by at most 0.03."], "outcome": "The top is a saddle that was converged on DFT's forces, with a negative curvature along its mode. DFT relaxations from its two sides gave the structures before and after it. Those could stop at 0.05 eV/Å, so either may be a shelf and no true minimum.", "top_above_the_reactants_eV": {"rev-vdW-DF2": 0.15, "r²SCAN+rVV10": 0.19, "optB88-vdW": 0.15, "RPBE": 0.15, "range": "0.04 eV, 25% of their mean size (0.04 eV without RPBE)"}, "top_above_the_free_molecule_eV": {"rev-vdW-DF2": -2.42, "r²SCAN+rVV10": -2.57, "optB88-vdW": -2.36, "RPBE": -1.62, "range": "0.95 eV, 42% of their mean size (0.21 eV without RPBE)", "signs": "agree"}, "reaction_energy_eV": {"rev-vdW-DF2": 0.12, "r²SCAN+rVV10": 0.15, "optB88-vdW": 0.11, "RPBE": 0.02, "range": "0.13 eV, of values near zero (0.04 eV without RPBE)", "signs": "too near zero to tell"}, "rates": {"about": "By transition-state theory, at kT/h over the highest in free energy of the top and the two sides, with no tunnelling, diffusion or count of equivalent paths. Where two fragments meet, a constant is per site, and is to be multiplied by both coverages. The adsorbate's atoms vibrate harmonically on a rigid slab, with imaginary modes and those under 50 cm⁻¹ raised to that, which understates the entropy of what is loosely bound.", "°C": [200, 300, 400], "forward": {"rev-vdW-DF2_zero_point_change_to_the_top_eV": 0.0, "rev-vdW-DF2_prefactor_over_the_top_at_300_°C_per_s": "2.0e+12", "log10_rate_constant_per_s": {"rev-vdW-DF2": [10.7, 11.0, 11.2], "r²SCAN+rVV10": [10.4, 10.7, 10.9], "optB88-vdW": [10.7, 11.0, 11.2], "RPBE": [10.7, 11.0, 11.2], "range": [0.3, 0.3, 0.3], "range_without_RPBE": [0.3, 0.3, 0.3]}}, "backward": {"rev-vdW-DF2_zero_point_change_to_the_top_eV": 0.0, "rev-vdW-DF2_prefactor_over_the_top_at_300_°C_per_s": "1.5e+12", "log10_rate_constant_per_s": {"rev-vdW-DF2": [11.8, 11.8, 11.9], "r²SCAN+rVV10": [11.8, 11.8, 11.9], "optB88-vdW": [11.7, 11.8, 11.8], "RPBE": [10.7, 11.0, 11.1], "range": [1.1, 0.8, 0.8], "range_without_RPBE": [0.1, 0.0, 0.1]}}, "from_the_gas": {"about": "Of an ideal gas that is trapped at every collision, and then either leaves or takes this step, on 15 sites a nm².", "collisions_per_site_and_s_at_10_Pa": [4800.0, 4400.0, 4000.0], "log10_chance_per_collision": {"rev-vdW-DF2": [0.0, 0.0, 0.0], "r²SCAN+rVV10": [0.0, 0.0, 0.0], "optB88-vdW": [0.0, 0.0, 0.0], "RPBE": [0.0, 0.0, 0.0], "range": [0.0, 0.0, 0.0], "range_without_RPBE": [0.0, 0.0, 0.0]}}}, "in_rev-vdW-DF2": {"apart": {"AlHI2*": "Al to 3 Al and 1 Zr; H to 1 Al; I to 1 Al (×2)", "AlHI*": "Al to 3 Al and 1 Zr; H to 1 Al", "I*": "I to 2 Al"}, "along_the_path": {"before": {"eV_against_the_top_on_the_structures_mesh": -0.12, "parting_Al1–I3_Å": 2.71, "bonded": "Al to 3 Al and 1 Zr; H to 1 Al; I to 1 Al (×2)"}, "top": {"eV_against_the_top_on_the_structures_mesh": 0.0, "parting_Al1–I3_Å": 3.06, "bonded": "Al to 3 Al and 1 Zr; H to 1 Al; I to 2 Al"}, "after": {"eV_against_the_top_on_the_structures_mesh": -0.07, "parting_Al1–I3_Å": 3.71, "bonded": "Al to 3 Al and 1 Zr; H to 1 Al; I to 2 Al"}}, "at_the_top": {"bonds_to_the_slab_Å": {"Al1–Al(s)": [2.65, 2.89, 3.01], "Al1–Zr(s)": [2.77], "H2–Al(s)": [1.78], "I3–Al(s)": [2.75, 3.22]}, "own_bonds_Å": {"Al1–H2": 1.76, "Al1–I3": 3.06, "Al1–I4": 2.56}, "bader_charge_e": -1.22, "bader_charges_e": {"Al1": 1.0, "H2": -0.86, "I3": -0.67, "I4": -0.7}, "work_function_eV": {"clean": 4.21, "with_it": 4.55}, "d_band_centre_of_the_bonded_atoms_when_clean_eV": 1.24, "largest_move_of_a_slab_atom_Å": 0.16, "wavenumbers_cm-1": "26i 22 33 37 68 100 171 223 344 564 1137 1240", "structure_Å": "Al1 0.00 0.00 1.22; H2 -1.73 0.19 1.50; I3 -0.07 -2.77 2.50; I4 0.92 1.46 3.10; Zr(s) 0.50 0.00 -1.51; Al(s) 1.04 -2.41 0.02; Al(s) -2.19 0.53 -0.18; Al(s) -0.07 2.60 -0.30; Al(s) -1.06 -4.49 -0.03"}}, "notes": ["No barrier was sought between the gas and its adsorbed state."], "run_times": ["a search for a fragment's poses with the learned potential PET-MAD (88 atoms): 485 s on 16 vCPUs (AMD EPYC).", "a search for a step's saddles with the learned potential PET-MAD (88 atoms): 834 s on 16 vCPUs (AMD EPYC).", "rev-vdW-DF2 search for a saddle and its ends in our DFT code, with the learned potential PET-MAD choosing the steps, 2 runs (88 atoms): 345 to 1,233 s each on 16 vCPUs (Intel Xeon).", "rev-vdW-DF2 relaxation of a slab in our DFT code (84 atoms): 34 s on 16 vCPUs (Intel Xeon).", "rev-vdW-DF2 single point on a slab in our DFT code, with a search for lower electronic states, 3 runs (84 to 88 atoms): 63 to 272 s each on 16 vCPUs (AMD EPYC, Intel Xeon).", "r²SCAN+rVV10 single point on a slab in our DFT code, with a search for lower electronic states, 2 runs (84 to 88 atoms): 99 to 109 s each on 16 vCPUs (AMD EPYC).", "optB88-vdW single point on a slab in our DFT code, with a search for lower electronic states, 2 runs (84 to 88 atoms): 56 to 60 s each on 16 vCPUs (AMD EPYC).", "RPBE single point on a slab in our DFT code, with a search for lower electronic states, 2 runs (84 to 88 atoms): 31 to 33 s each on 16 vCPUs (AMD EPYC).", "searches for saddles and their ends with a learned potential, and not DFT (88 atoms): 22 s on one shared H100.", "rev-vdW-DF2 force constants of an adsorbate by finite differences in our DFT code (88 atoms): 315 s on 16 vCPUs (Intel Xeon)."]}